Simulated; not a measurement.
{"formula": "SrCaSn6", "space_group": "P4/mmm", "property": "optical response and colour of a metal", "method": {"name": "r²SCAN", "program": "dft", "known_error": "In our tests on 21 metals, its reflectance near 633 nm missed the measured one by 4 percentage points in the median, but by 19 to 28 in copper, TiN and AuAl₂, and in an earlier test by 38 in VN."}, "notes": ["The spectrum is that of independent particles, without local fields or spin–orbit coupling. The free electrons' damping isn't calculated, but taken as 0.1 eV. The transitions between bands are smeared by 0.1 eV, and their lifetimes, which would smooth peaks and dips, are left out.", "A reflectance is a flat surface's at normal incidence, and the colour is that of its mirror reflection in daylight. They and ε are means over polarisations. The film is free-standing and has that mean ε, and the sunlight is AM1.5G. The sphere is far smaller than the wavelength, and a value for a range is a mean over photon energy.", "The lowest plasmon is taken as the first energy at which ε₁ rises through zero with an ε₂ under 2, or under 5 if that zero is sharp. The strongest peak of energy loss can lie far higher. Over 8 eV ε₁ often grazes zero, so the plasmon can be many eV wide, and another zero could have counted. Its energy hasn't been tested against measurement.", "The remaining notes are on the crystal's structure and ground state.", "r²SCAN puts grey tin, the reference for Sn, about 0.1 eV per atom too far below white tin, the metal (against the real difference in Mehl et al., arXiv:2010.07168). So a metal's formation energy can be about 0.1 eV too high for each Sn atom, as our fit to measured intermetallics also finds, with a wide scatter. That changes its energy above the hull only where elemental Sn is a competing phase."], "structure": {"cell": {"a": 4.802, "c": 9.557}, "sites": [["Sr", "1a", 0, 0, 0], ["Ca", "1b", 0, 0, 0.5], ["Sn", "1c", 0.5, 0.5, 0], ["Sn", "1d", 0.5, 0.5, 0.5], ["Sn", "4i", 0, 0.5, 0.2561]], "relaxed_in": "r²SCAN", "starting_structure": "a calculated one from the Alexandria database"}, "values": {"unscreened_plasma_energy_of_free_electrons_eV": 4.85, "polarisation_of_plasmon_and_onset": "none, as they are those of the mean ε", "lowest_plasmon_eV": 13.03, "interband_onset_eV": null, "reflectance_percent": {"450 nm": 80, "550 nm": 84, "633 nm": 84, "650 nm": 83}, "permittivity_at_633_nm": {"ε1": -31, "ε2": 20}, "interband_ε2": {"0.5 eV": 189, "0.75 eV": 129, "1 eV": 86, "1.25 eV": 47, "1.5 eV": 38, "2 eV": 18, "3 eV": 5.7, "5 eV": 5.0}, "plasmonic_quality_−ε1/ε2_at_633_nm": 1.6, "colour_CIELAB": {"L*": 93, "a*": -1, "b*": 3, "C*": 3}, "sunlight_absorbed_by_an_opaque_piece_percent": 17, "daylight_through_a_10_nm_film_percent": 19, "width_of_hyperbolic_range_eV": 0.0, "absorption_of_a_small_sphere_in_water_um2_per_um3": {"400 to 700 nm": 8.9, "700 to 1350 nm": 1.8}, "mean_interband_ε2_from_800_to_2500_nm": 90}, "ground_state": {"method": "r²SCAN", "program": "dft", "energy_above_hull_meV_per_atom": 69, "magnetic_order": "none"}, "notes_on_the_results": {"notes": ["The free electrons' plasma energy is 4.85 eV (4.9 across c and 4.8 along c). With the transitions between bands, the lowest plasmon lies at 13.03 eV, where the mean ε₁ rises through zero and ε₂, with the free electrons' part, is 0.20.", "Up to 8 eV, the mean ε₂ of the transitions between bands has a local peak of 6.0 at 5.4 eV. It is already over 1 at 0.3 eV, the lowest energy that is looked at, so no onset is given. A clear window, in which it stays under 1 just above the plasmon, is looked for only where the plasmon lies under 5 eV.", "The absorption of a small sphere of it in water has no strong, clear peak between 0.5 and 5 eV, but rises to 107 μm² per μm³ by 5 eV. The sphere's plasmon needs ε₁ near −3.5 and a small ε₂."]}, "run_times": {"this_property": ["r²SCAN single point with independent-particle optics (8 atoms, 294 k-points, 147-point k-mesh for the optics, 124 bands, k·p interpolation between the k-points): 78 s on 4 vCPUs (AMD EPYC)."]}}